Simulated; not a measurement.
{"formula": "BaAgScF6", "space_group": "P-31c", "property": "Bader charges", "method": {"name": "r²SCAN, with Bader's analysis of the density", "program": "our DFT code", "known_error": "In our tests on over 100 crystals, our DFT code's and VASP's mean charges of an element differed by 0.01 e in the median, and by about 0.3 e at most, in perchlorates, where our DFT code's match a calculation with all the electrons."}, "notes": ["A Bader charge is not an oxidation state: in a salt it's usually smaller, and in an alloy it also counts how the atoms share the space.", "Our own script averages the atoms' charges, and gives any maximum of the density on a bond between two like atoms of a non-metal or metalloid to those atoms.", "The remaining notes are on the crystal's structure and ground state.", "r²SCAN puts Cu's and Ag's filled d levels too high, so such a compound's gap is typically 1 to 2 eV too narrow, and can close."], "values": {"mean_charges_e": {"Ag": 0.78, "Ba": 1.77, "Sc": 2.25, "F": -0.8}, "mean_basin_volumes_Å3": {"Ag": 20.9, "Ba": 26.9, "Sc": 8.1, "F": 17.2}}, "structure": {"cell": {"a": 5.916, "c": 10.698}, "sites": [["Ag", "2c", "1/3", "2/3", 0.25], ["Ba", "2b", 0, 0, 0], ["Sc", "2d", "2/3", "1/3", 0.25], ["F", "12i", 0.0542, 0.3837, 0.6423]], "relaxed_in": "r²SCAN", "starting_structure": "a calculated one from the Alexandria database"}, "ground_state": {"method": "r²SCAN", "program": "our DFT code", "energy_above_hull_meV_per_atom": 68, "magnetic_order": "none"}, "run_times": {"this_property": ["Our DFT code, r²SCAN single point with Bader charges (18 atoms, 150 k-points): 21 s on 4 vCPUs (AMD EPYC)."]}}